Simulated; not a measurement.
{"material": "amorphous In₅₀Sn₅₀ oxide", "nominal_atomic_percent": {"In": 18.18, "O": 63.64, "Sn": 18.18}, "how_its_cells_were_made": "The learned potential PET-MAD-S 1.6 cooled 6 melts of about 99 atoms (starting temperature 3500 to 3900 K) at 76 to 690 K/ps, with its pressure corrected to DFT's, to 45% of their starting temperature, and then to 300 K in a few ps. VASP, in r²SCAN+rVV10 without spin, then relaxed each glass's atoms and volume at 0 K. Springs kept the hot anions from pairing. So fast a quench leaves more disorder than a real glass has, and the composition may really crystallise or unmix.", "cell": "Number 1 of 6. One cell's values scatter about the glass's.", "atoms_in_the_cell": {"In": 18, "O": 63, "Sn": 18}, "structure": {"method": "A learned potential's quench, last relaxed in r²SCAN+rVV10 by our DFT code.", "cubic_cell_side_angstrom": 10.744, "positions_angstrom": {"In": [[0.12, 3.96, 9.14], [7.52, 9.06, 6.04], [10.08, 0.35, 4.42], [10.62, 8.21, 1.31], [4.83, 1.52, 5.29], [1.93, 5.34, 5.92], [5.65, 6.02, 5.76], [3.41, 8.53, 6.19], [5.23, 8.95, 3.1], [10.63, 2.81, 6.35], [2.14, 0.7, 8.18], [4.53, 0.87, 0.36], [7.48, 9.59, 0.01], [5.61, 8.2, 8.51], [5.97, 0.56, 8.01], [5.49, 6.22, 0.47], [8.64, 6.5, 10.24], [2.28, 10.26, 3.11]], "O": [[3.62, 2.33, 1.91], [9.16, 5.01, 3.1], [9.41, 7.96, 3.0], [6.23, 3.94, 0.94], [5.49, 4.26, 7.01], [3.73, 6.0, 4.85], [6.44, 2.5, 9.19], [9.23, 0.13, 2.37], [6.54, 7.74, 4.41], [10.34, 6.18, 0.8], [4.31, 7.03, 7.38], [6.93, 9.38, 1.99], [3.06, 10.67, 9.86], [9.0, 1.03, 10.31], [4.06, 1.67, 7.48], [0.95, 10.09, 1.06], [4.03, 7.72, 10.07], [9.08, 2.66, 1.78], [3.35, 8.61, 4.12], [8.03, 4.37, 5.95], [3.79, 10.01, 1.62], [0.94, 2.33, 8.19], [4.74, 7.22, 2.16], [6.75, 2.39, 3.46], [1.72, 7.09, 7.09], [9.03, 6.58, 5.11], [9.22, 8.61, 10.63], [9.94, 8.65, 6.36], [5.36, 9.56, 6.82], [3.8, 4.99, 1.82], [0.65, 9.5, 4.1], [6.61, 1.77, 6.42], [0.22, 10.27, 8.94], [4.18, 3.3, 4.29], [9.06, 2.56, 7.96], [1.23, 6.48, 4.18], [2.06, 9.67, 7.15], [3.61, 2.59, 10.06], [0.92, 1.29, 2.89], [7.88, 10.22, 7.92], [0.7, 2.71, 0.31], [10.48, 0.7, 6.45], [2.74, 4.65, 7.72], [6.77, 7.56, 10.0], [1.71, 5.03, 10.13], [9.82, 7.05, 8.49], [2.9, 0.91, 4.6], [4.46, 5.2, 9.65], [10.61, 4.81, 7.13], [1.51, 7.88, 9.63], [7.86, 5.11, 8.49], [9.15, 4.16, 10.45], [7.09, 7.22, 6.98], [1.97, 7.8, 1.72], [5.74, 10.21, 9.76], [1.4, 4.12, 2.37], [6.5, 5.03, 3.83], [6.58, 1.16, 1.04], [7.43, 6.35, 1.34], [1.51, 3.47, 5.21], [5.5, 0.11, 3.88], [8.11, 10.44, 4.68], [9.6, 2.42, 4.56]], "Sn": [[2.66, 9.02, 0.15], [10.49, 1.07, 1.13], [8.88, 6.05, 7.03], [7.69, 2.68, 0.18], [10.56, 7.8, 4.64], [3.02, 6.69, 3.07], [2.29, 2.61, 3.63], [7.28, 0.41, 2.93], [5.26, 3.71, 2.66], [8.16, 3.63, 4.1], [7.85, 6.68, 3.22], [2.86, 6.37, 8.91], [7.27, 3.41, 7.53], [4.25, 3.56, 8.42], [9.5, 0.62, 8.24], [0.46, 8.5, 7.98], [2.59, 3.72, 0.66], [10.26, 4.35, 1.54]]}}, "density": {"method": "The volume that VASP's r²SCAN+rVV10 gave after the learned potential's quench.", "known_error": "It was 4% from the measured density (root mean square) in 45 oxide glasses and dense films.", "g_per_cm3": 6.98}, "thermal_conductivity": {"method": "Calculated by the harmonic theory of Allen and Feldman, in r²SCAN+rVV10 without spin, by our plane-wave PAW DFT code. That relaxed the cell's atoms again at its volume, to 0.003 eV/Å, and found its force constants by perturbation theory, at 500 eV and Γ. They were interpolated to 4×4×4 wavevectors, with the long-ranged forces of the Born charges. A mode's diffusivity sums its couplings to the others by the heat flux, and we gave that sum's delta function a Gaussian's standard deviation of 1.1 meV, which is four spacings of the lower half of the modes. The modes have Bose–Einstein statistics, and the structure is frozen at every temperature. Anharmonicity, the long free paths of sound waves, any electrons' heat and a film's interfaces are left out.", "known_error": "It usually reads low, and it failed its check on films. For about 55 bulk oxide glasses at room temperature, it gave a median 0.8 of the measured value, and 0.65 to 1.1 for eight in ten. About a quarter of those were measured as diffusivities, which we multiplied by our own heat capacities. For 19 oxide and nitride films the median was 0.8 too, but that range was 0.5 to 1.6, and it predicted the changes between one laboratory's films no better than assuming none. In–Zn and In–Ga–Zn oxides read 0.45 to 0.75, and no oxide of Hf or Zr could be checked. Other temperatures are nearly unchecked, and the cold values can be much lower still, as Si₃N₄'s was at 100 K.", "at_300_k_w_per_m_k": 0.832, "along_x_y_and_z_at_300_k_w_per_m_k": [0.841, 0.825, 0.83], "by_temperature_w_per_m_k": {"100 K": 0.455, "150 K": 0.605, "200 K": 0.71, "250 K": 0.782, "300 K": 0.832, "400 K": 0.892, "500 K": 0.925, "600 K": 0.945}}, "dielectric_response": {"method": "Perturbation theory in r²SCAN+rVV10 by our DFT code, on a shifted 2×2×2 mesh, with the ions' part from the harmonic modes at Γ. One soft mode can dominate that part in a cell.", "known_error": "These weren't themselves checked against measurements. In 356 oxide cells both constants were a median 2% above those of a method in VASP, whose static constant erred by about 25% against measured oxides. That one was 1.6 to 1.8 times too high for five of nine films with much La or Zr, and only 0.4 to 0.6 of the four highest measured constants, those of Nb₂O₅, SrTa₂O₆, LaLuO₃ and a bismuth borate.", "electronic_dielectric_constant": 4.53, "static_dielectric_constant": 18.8, "mean_born_charges_e": {"In": 3.39, "O": -2.14, "Sn": 4.11}}, "notes_on_the_results": {"remarks": ["2 of the 6 melts showed Bragg peaks at first, and ended amorphous only when cooled again, faster."]}, "run_times": ["r²SCAN+rVV10 relaxation, perturbation theory with a field and Allen–Feldman sums in our DFT code (99 atoms): 630 s on 16 vCPUs (AMD EPYC)."]}